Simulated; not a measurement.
{"formula": "YAl5", "space_group": "P6_322", "property": "electric field gradients and quadrupole couplings", "method": {"name": "r²SCAN", "program": "dft", "known_error": "In our tests on 74 crystals, 83 quadrupole couplings of various elements lay typically 10% from the measured ones, and within 25% four times in five, though small ones can be far off."}, "notes": ["The gradients are for atoms at rest. Vzz is the tensor's principal value of largest size. A coupling is the size of eQVzz/h, for the isotope's tabulated quadrupole moment Q (Stone, IAEA, INDC(NDS)-0833, 2021). A site's number counts its element's sites in the structure's order."], "caution": "Some of these results are doubtful; see the notes after them.", "structure": {"cell": {"a": 5.381, "c": 17.575}, "sites": [["Y", "4f", "1/3", "2/3", 0.1502], ["Al", "4e", 0, 0, 0.1126], ["Al", "4f", "1/3", "2/3", 0.6208], ["Al", "6g", 0.6387, 0, 0], ["Al", "6h", 0.8345, 0.669, 0.25]], "relaxed_in": "r²SCAN", "starting_structure": "a guess, made by putting other elements into another crystal's structure, and relaxing or resizing it with learned potentials"}, "values": {"sites": {"Y": {"Vzz_1e21_V_per_m2": 0.94, "asymmetry": 0.0}, "Al1": {"Vzz_1e21_V_per_m2": 0.34, "asymmetry": 0.0, "Vzz_axis": "along c", "isotope": "27Al", "quadrupole_coupling_size_MHz": 1.2, "highest_NQR_line_MHz": 0.36}, "Al2": {"Vzz_1e21_V_per_m2": -0.35, "asymmetry": 0.0, "Vzz_axis": "along c", "isotope": "27Al", "quadrupole_coupling_size_MHz": 1.24, "highest_NQR_line_MHz": 0.371}, "Al3": {"Vzz_1e21_V_per_m2": -2.39, "asymmetry": 0.03, "Vzz_axis": "at 53° to its shortest bond (to Al)", "isotope": "27Al", "quadrupole_coupling_size_MHz": 8.47, "highest_NQR_line_MHz": 2.54}, "Al4": {"Vzz_1e21_V_per_m2": -1.27, "asymmetry": 0.68, "Vzz_axis": "at right angles to c", "isotope": "27Al", "quadrupole_coupling_size_MHz": 4.5, "highest_NQR_line_MHz": 1.26}}}, "ground_state": {"method": "r²SCAN", "program": "dft", "energy_above_hull_meV_per_atom": 41, "magnetic_order": "none"}, "notes_on_the_results": {"notes": ["At Al1, a coarser mesh of k-points changes the gradient by 7%.", "By Löwdin's projections, Al2's p orbital along the axis of Vzz holds 0.70 electrons, and the two across it 0.73 each on average; Al3's p orbital along the axis of Vzz holds 0.79 electrons, and the two across it 0.63 each on average; Al4's p orbital along the axis of Vzz holds 0.85 electrons, and the two across it 0.70 each on average. These counts move charge from anions to cations, so they compare only between sites with like neighbours, and to about 0.03 electron. In our tests an imbalance of under 0.2 electron followed the gradient poorly.", "At Y, a coarser mesh of k-points may change the gradient by up to a quarter, or by 0.04 × 10²¹ V/m² where it is small."]}, "run_times": {"this_property": ["r²SCAN single point with electric field gradients, 2 runs (24 atoms): 8 s (243 k-points) and 13 s (576 k-points) on 16 vCPUs (AMD EPYC).", "r²SCAN single point (24 atoms, 243 k-points): 10 s on 16 vCPUs (AMD EPYC).", "Together these used 8.3 vCPU-minutes."]}}